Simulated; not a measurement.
{"formula": "NdHg", "space_group": "Pm-3m", "property": "Bader charges", "method": {"name": "r²SCAN, with Bader's analysis of the density", "program": "our DFT code", "known_error": "In our tests on ten compounds of lanthanides with 4f in the core, our DFT code's charge on the lanthanide was 0.03 to 0.08 e higher than VASP's, and no other element's differed by more."}, "notes": ["A Bader charge is not an oxidation state: in a salt it's usually smaller, and in an alloy it also counts how the atoms share the space.", "Our own script averages the atoms' charges, and gives any maximum of the density on a bond between two like atoms of a non-metal or metalloid to those atoms.", "Electrons between the atoms, as in an electride, count as an atom's unless the density has a maximum there.", "The values leave out spin–orbit coupling.", "The remaining notes are on the crystal's structure and ground state.", "Nd is calculated as trivalent, with its 4f electrons held in the core, so their moment and levels are left out. Its PAW file is pslibrary's, regenerated with an added f projector that was set by agreement with VASP.", "The ground state's values with spin–orbit coupling are our DFT code's without it, plus the changes that VASP finds in r²SCAN, since our DFT code can't add it with our PAW files that hold 4f electrons in the core."], "caution": "The crystal's structure or ground state is in some doubt; see the notes after the results.", "values": {"mean_charges_e": {"Nd": 1.32, "Hg": -1.32}, "mean_basin_volumes_Å3": {"Nd": 22.9, "Hg": 32.5}}, "structure": {"cell": {"a": 3.812}, "sites": [["Nd", "1a", 0, 0, 0], ["Hg", "1b", 0.5, 0.5, 0.5]], "relaxed_in": "r²SCAN", "starting_structure": "a measured one from the Crystallography Open Database"}, "ground_state": {"method": "r²SCAN", "program": "our DFT code", "energy_above_hull_meV_per_atom": 0, "magnetic_order_without_4f_moments": "ferromagnetic"}, "notes_on_the_results": {"notes": ["The remaining notes are on the crystal's structure and ground state.", "DFT often gives a metal weak moments, outside its 4f shells, that the real one lacks, so this one's may not be real."]}, "run_times": {"this_property": ["Our DFT code, r²SCAN single point with Bader charges (2 atoms, 4,000 k-points, spin-polarised): 20 s on 4 vCPUs (AMD EPYC)."]}}